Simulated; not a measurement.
{"formula": "Sc3Fe4P4", "space_group": "Immm", "property": "electric field gradients and quadrupole couplings", "method": {"name": "r²SCAN", "program": "dft", "known_error": "In our tests on 74 crystals, none a known magnet or with a U, 83 quadrupole couplings lay typically 10% from the measured ones, but small ones can be far off, and in four salts with nearly degenerate d orbitals Fe's Mössbauer splittings were mostly 1.6 to 3 times too large."}, "notes": ["The gradients are for atoms at rest. Vzz is the tensor's principal value of largest size. A coupling is the size of eQVzz/h, for the isotope's tabulated quadrupole moment Q (Stone, IAEA, INDC(NDS)-0833, 2021). A site's number counts its element's sites in the structure's order.", "The gradients are those of the magnetic state, whose order, uneven filling of the orbitals or slight distortion can give a site a gradient or an asymmetry that the structure's symmetry forbids. Where it makes a site's atoms differ, the largest is given. An NQR line leaves out the hyperfine field of that order, which would split it.", "The remaining notes are on the crystal's structure and ground state.", "r²SCAN puts the magnetic metals Cr, Fe and Co too low in energy beside many of their compounds, so one that has been made can seem unstable, most of all where that element is among its competing phases.", "r²SCAN can give a metal moments that are too large, or that the real one lacks, and can choose the wrong order."], "caution": "Some of these results are doubtful; see the notes after them.", "structure": {"cell": {"a": 3.539, "b": 6.92, "c": 12.552}, "sites": [["Sc", "2a", 0, 0, 0], ["Sc", "4j", 0.5, 0, 0.3847], ["Fe", "8l", 0, 0.3006, 0.3209], ["P", "4h", 0, 0.2143, 0.5], ["P", "4i", 0, 0, 0.2243]], "relaxed_in": "r²SCAN", "starting_structure": "a calculated one from the Open Quantum Materials Database"}, "values": {"sites": {"Sc1": {"Vzz_1e21_V_per_m2": -1.14, "asymmetry": 0.36, "Vzz_axis": "along a", "isotope": "45Sc", "quadrupole_coupling_size_MHz": 6.04, "highest_NQR_line_MHz": 1.28}, "Sc2": {"Vzz_1e21_V_per_m2": -0.5, "asymmetry": 0.4, "Vzz_axis": "along c (towards a neighbouring Sc)", "isotope": "45Sc", "quadrupole_coupling_size_MHz": 2.67, "highest_NQR_line_MHz": 0.563}, "Fe": {"Vzz_1e21_V_per_m2": -1.59, "asymmetry": 0.71}, "P1": {"Vzz_1e21_V_per_m2": 2.09, "asymmetry": 0.71}, "P2": {"Vzz_1e21_V_per_m2": 1.8, "asymmetry": 0.43}}}, "ground_state": {"method": "r²SCAN", "program": "dft", "energy_above_hull_meV_per_atom": 73, "magnetic_order": "antiferromagnetic"}, "notes_on_the_results": {"notes": ["At Fe, P1 and P2, a coarser mesh of k-points may change the gradient by up to a quarter, or by 0.04 × 10²¹ V/m² where it is small.", "The remaining notes are on the crystal's structure and ground state.", "Against the structure on which the magnetic orders were first compared, the lowest one's relaxation strains the crystal by up to 1.3%."]}, "run_times": {"this_property": ["r²SCAN single point with electric field gradients, 2 runs (11 atoms, spin-polarised): 45 s (648 k-points) and 71 s (1,296 k-points) on 16 vCPUs (AMD EPYC)."]}}